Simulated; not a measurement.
{"material": "amorphous Tm₀.₉Mg₀.₁O₁.₄₅ on 4H-SiC", "family": "amorphous insulators on GaN and silicon carbide", "design": {"channel": "4H-SiC", "host": "Tm", "guest": "Mg", "share": 0.1, "nitrogen": 0}, "what": "one periodic stack of amorphous Tm₀.₉Mg₀.₁O₁.₄₅ and 4H-SiC(0001), with two interfaces", "formula": "Mg4Tm34C120H24O67Si120", "method": "Quenched from the melt with the learned potential PET-MAD, and partly relaxed in r²SCAN (our DFT code) with the channel's inner planes held. The barriers use this stack's line-up, HSE06 edges for the channel, and dielectric-dependent PBE0 edges for the vibrating glass. The channel is two mirrored halves, whose backs are capped with hydrogen and face each other across a gap.", "check_against_measurements": {"summary": "Barriers for holes were compared with 18 photoemission values from three groups, mostly of simple oxides on GaN. A change of insulator within one group's values was 0.63 eV off, against 1.03 eV for predicting no change, but among the metal oxides alone it was hardly better than predicting no change. Barriers for electrons failed the same check (1.6 eV off, no better than no change), and oxynitrides, the interface's own dipole and the other properties are unchecked.", "properties": {"barrier for holes": {"bar": "missed, with an error in a change of 0.63 eV, where 0.5 was allowed and predicting no change gives 1.03", "least_change_taken_as_resolved": "0.65 eV"}}, "failed": {"barrier for electrons": "an error in a change of 1.63 eV, against a bar of 0.50 and 1.60 for predicting no change"}}, "known_limit": "Against 12 measured cases on GaN and SiC, ten of this method's conduction edges were within about 0.8 eV, as often high as low. MgO's was about 3 eV too low, and that of an oxide of Al and Ti 1.5 eV too high. So a change in the barrier for electrons between insulators was no better than predicting none. Where our DFT code holds a lanthanide's 4f shell in the core, it uses pslibrary's PAW files with an added f projector. That projector was set by agreement with VASP, so a repeat in VASP isn't wholly independent.", "caveats": ["The learned potential treated Tm as Lu. DFT has Tm with its 4f shell in the core, so the edges leave out any 4f levels.", "By our own rule, a cell is partly crystallised if its cations' strongest Bragg peak is over half a perfect crystal's. Glassy ones have 0.15 to 0.4 of it, and some lie between.", "The hybrid's gaps of these glasses can miss those of real films by about 2 eV either way. Silica's is 9.9 eV against a measured 8.9 (Afanas'ev and Stesmans, 2000), and MgO's barriers on GaN are 2.3 eV for holes and 0.1 for electrons, against a measured 1.2 and 2.8 (Supardan and colleagues, 2019)."], "quench_ps": 13.8, "partly_crystallised": false, "strongest_bragg_peak_of_the_cations": 0.262, "barriers_ev": {"electrons": 0.01, "holes": 2.607}, "r2scan_gap_at_one_k_point_ev": 2.113, "largest_force_left_ev_angstrom": 0.079, "structure_from_learned_potential": {"lattice_angstrom": [[9.228, 5.328, 0.0], [-9.228, 5.328, 0.0], [0.0, 0.0, 44.203]], "sites_fractional": [["Si", 0.9984, 0.5043, 0.6194], ["Si", 0.1653, 0.8389, 0.62], ["Si", 0.0034, 0.0041, 0.6218], ["Si", 0.1657, 0.3369, 0.6207], ["Si", 0.3354, 0.67, 0.6192], ["Si", 0.3357, 0.1743, 0.6189], ["Si", 0.5019, 0.5039, 0.6214], ["Si", 0.6667, 0.8391, 0.6205], ["Si", 0.4925, 0.0014, 0.6173], ["Si", 0.6695, 0.3343, 0.6205], ["Si", 0.8309, 0.6709, 0.6206], ["Si", 0.8373, 0.1705, 0.6183], ["C", 0.1675, 0.6711, 0.6062], ["C", 0.3288, 0.0043, 0.6045], ["C", 0.1667, 0.1711, 0.6062], ["C", 0.334, 0.5017, 0.6065], ["C", 0.4997, 0.8364, 0.6051], ["C", 0.5038, 0.3385, 0.606], ["C", 0.6652, 0.671, 0.6064], ["C", 0.8362, 0.002, 0.6061], ["C", 0.6665, 0.1668, 0.6056], ["C", 0.8325, 0.5035, 0.6059], ["C", 0.999, 0.8366, 0.6063], ["C", 0.0016, 0.3391, 0.6054], ["Si", 0.1667, 0.6675, 0.5631], ["Si", 0.332, 0.0006, 0.5623], ["Si", 0.1663, 0.1672, 0.5632], ["Si", 0.3335, 0.4999, 0.5633], ["Si", 0.5002, 0.8335, 0.5626], ["Si", 0.5009, 0.3346, 0.5632], ["Si", 0.6662, 0.6673, 0.5634], ["Si", 0.834, 0.9997, 0.5632], ["Si", 0.6667, 0.1668, 0.5628], ["Si", 0.8329, 0.5006, 0.5632], ["Si", 0.9997, 0.8341, 0.5633], ["Si", 0.0005, 0.3345, 0.5628], ["C", 0.1667, 0.5, 0.5489], ["C", 0.3333, 0.8333, 0.5489], ["C", 0.1667, 1.0, 0.5489], ["C", 0.3333, 0.3333, 0.5489], ["C", 0.5, 0.6667, 0.5489], ["C", 0.5, 0.1667, 0.5489], ["C", 0.6667, 0.5, 0.5489], ["C", 0.8333, 0.8333, 0.5489], ["C", 0.6667, 1.0, 0.5489], ["C", 0.8333, 0.3333, 0.5489], ["C", 0.0, 0.6667, 0.5489], ["C", 0.0, 0.1667, 0.5489], ["Si", 0.1667, 0.5, 0.506], ["Si", 0.3333, 0.8333, 0.506], ["Si", 0.1667, 1.0, 0.506], ["Si", 0.3333, 0.3333, 0.506], ["Si", 0.5, 0.6667, 0.506], ["Si", 0.5, 0.1667, 0.506], ["Si", 0.6667, 0.5, 0.506], ["Si", 0.8333, 0.8333, 0.506], ["Si", 0.6667, 1.0, 0.506], ["Si", 0.8333, 0.3333, 0.506], ["Si", 0.0, 0.6667, 0.506], ["Si", 0.0, 0.1667, 0.506], ["C", 0.1667, 0.6667, 0.4918], ["C", 0.3333, 0.0, 0.4918], ["C", 0.1667, 0.1667, 0.4918], ["C", 0.3333, 0.5, 0.4918], ["C", 0.5, 0.8333, 0.4918], ["C", 0.5, 0.3333, 0.4918], ["C", 0.6667, 0.6667, 0.4918], ["C", 0.8333, 0.0, 0.4918], ["C", 0.6667, 0.1667, 0.4918], ["C", 0.8333, 0.5, 0.4918], ["C", 0.0, 0.8333, 0.4918], ["C", 0.0, 0.3333, 0.4918], ["Si", 0.1667, 0.6667, 0.4491], ["Si", 0.3333, 0.0, 0.4491], ["Si", 0.1667, 0.1667, 0.4491], ["Si", 0.3333, 0.5, 0.4491], ["Si", 0.5, 0.8333, 0.4491], ["Si", 0.5, 0.3333, 0.4491], ["Si", 0.6667, 0.6667, 0.4491], ["Si", 0.8333, 0.0, 0.4491], ["Si", 0.6667, 0.1667, 0.4491], ["Si", 0.8333, 0.5, 0.4491], ["Si", 0.0, 0.8333, 0.4491], ["Si", 0.0, 0.3333, 0.4491], ["C", 1.0, 0.5, 0.435], ["C", 0.1667, 0.8333, 0.435], ["C", 0.0, 0.0, 0.435], ["C", 0.1667, 0.3333, 0.435], ["C", 0.3333, 0.6667, 0.435], ["C", 0.3333, 0.1667, 0.435], ["C", 0.5, 0.5, 0.435], ["C", 0.6667, 0.8333, 0.435], ["C", 0.5, 1.0, 0.435], ["C", 0.6667, 0.3333, 0.435], ["C", 0.8333, 0.6667, 0.435], ["C", 0.8333, 0.1667, 0.435], ["Si", 1.0, 0.5, 0.3921], ["Si", 0.1667, 0.8333, 0.3921], ["Si", 0.0, 0.0, 0.3921], ["Si", 0.1667, 0.3333, 0.3921], ["Si", 0.3333, 0.6667, 0.3921], ["Si", 0.3333, 0.1667, 0.3921], ["Si", 0.5, 0.5, 0.3921], ["Si", 0.6667, 0.8333, 0.3921], ["Si", 0.5, 1.0, 0.3921], ["Si", 0.6667, 0.3333, 0.3921], ["Si", 0.8333, 0.6667, 0.3921], ["Si", 0.8333, 0.1667, 0.3921], ["C", 0.1667, 0.6667, 0.3778], ["C", 0.3333, 0.0, 0.3778], ["C", 0.1667, 0.1667, 0.3778], ["C", 0.3333, 0.5, 0.3778], ["C", 0.5, 0.8333, 0.3778], ["C", 0.5, 0.3333, 0.3778], ["C", 0.6667, 0.6667, 0.3778], ["C", 0.8333, 0.0, 0.3778], ["C", 0.6667, 0.1667, 0.3778], ["C", 0.8333, 0.5, 0.3778], ["C", 0.0, 0.8333, 0.3778], ["C", 0.0, 0.3333, 0.3778], ["H", 0.1667, 0.6667, 0.3536], ["H", 0.3333, 0.0, 0.3536], ["H", 0.1667, 0.1667, 0.3536], ["H", 0.3333, 0.5, 0.3536], ["H", 0.5, 0.8333, 0.3536], ["H", 0.5, 0.3333, 0.3536], ["H", 0.6667, 0.6667, 0.3536], ["H", 0.8333, 0.0, 0.3536], ["H", 0.6667, 0.1667, 0.3536], ["H", 0.8333, 0.5, 0.3536], ["H", 0.0, 0.8333, 0.3536], ["H", 0.0, 0.3333, 0.3536], ["Si", 0.9936, 0.4946, 0.0002], ["Si", 0.1656, 0.8371, 0.9998], ["Si", 0.9935, 0.9954, 0.9994], ["Si", 0.1648, 0.3333, 0.9996], ["Si", 0.3334, 0.6654, 0.0004], ["Si", 0.3301, 0.1654, 0.999], ["Si", 0.4972, 0.4973, 0.0], ["Si", 0.6637, 0.8275, 0.0002], ["Si", 0.5012, 0.9976, 0.9994], ["Si", 0.6602, 0.3263, 0.9994], ["Si", 0.8311, 0.6613, 0.9998], ["Si", 0.8312, 0.1659, 0.9997], ["C", 0.1642, 0.6667, 0.0128], ["C", 0.3332, 0.0001, 0.0135], ["C", 0.1624, 0.1638, 0.0132], ["C", 0.3312, 0.4984, 0.0144], ["C", 0.4988, 0.8307, 0.0142], ["C", 0.4953, 0.3301, 0.0138], ["C", 0.6654, 0.6624, 0.0144], ["C", 0.83, 0.997, 0.014], ["C", 0.6644, 0.1637, 0.0145], ["C", 0.8288, 0.4952, 0.0142], ["C", 0.9974, 0.8311, 0.0137], ["C", 0.9991, 0.3323, 0.0142], ["Si", 0.1662, 0.6669, 0.0565], ["Si", 0.3335, 0.0004, 0.0566], ["Si", 0.1659, 0.1662, 0.0565], ["Si", 0.333, 0.4997, 0.057], ["Si", 0.5, 0.8331, 0.0569], ["Si", 0.499, 0.3326, 0.0567], ["Si", 0.6665, 0.6658, 0.057], ["Si", 0.8328, 0.9996, 0.0568], ["Si", 0.6662, 0.1661, 0.0568], ["Si", 0.8322, 0.4989, 0.0569], ["Si", 0.9995, 0.8331, 0.0568], ["Si", 0.9998, 0.3331, 0.0569], ["C", 0.1667, 0.5, 0.0711], ["C", 0.3333, 0.8333, 0.0711], ["C", 0.1667, 1.0, 0.0711], ["C", 0.3333, 0.3333, 0.0711], ["C", 0.5, 0.6667, 0.0711], ["C", 0.5, 0.1667, 0.0711], ["C", 0.6667, 0.5, 0.0711], ["C", 0.8333, 0.8333, 0.0711], ["C", 0.6667, 1.0, 0.0711], ["C", 0.8333, 0.3333, 0.0711], ["C", 0.0, 0.6667, 0.0711], ["C", 0.0, 0.1667, 0.0711], ["Si", 0.1667, 0.5, 0.1139], ["Si", 0.3333, 0.8333, 0.1139], ["Si", 0.1667, 1.0, 0.1139], ["Si", 0.3333, 0.3333, 0.1139], ["Si", 0.5, 0.6667, 0.1139], ["Si", 0.5, 0.1667, 0.1139], ["Si", 0.6667, 0.5, 0.1139], ["Si", 0.8333, 0.8333, 0.1139], ["Si", 0.6667, 1.0, 0.1139], ["Si", 0.8333, 0.3333, 0.1139], ["Si", 0.0, 0.6667, 0.1139], ["Si", 0.0, 0.1667, 0.1139], ["C", 0.1667, 0.6667, 0.1282], ["C", 0.3333, 0.0, 0.1282], ["C", 0.1667, 0.1667, 0.1282], ["C", 0.3333, 0.5, 0.1282], ["C", 0.5, 0.8333, 0.1282], ["C", 0.5, 0.3333, 0.1282], ["C", 0.6667, 0.6667, 0.1282], ["C", 0.8333, 0.0, 0.1282], ["C", 0.6667, 0.1667, 0.1282], ["C", 0.8333, 0.5, 0.1282], ["C", 0.0, 0.8333, 0.1282], ["C", 0.0, 0.3333, 0.1282], ["Si", 0.1667, 0.6667, 0.1709], ["Si", 0.3333, 0.0, 0.1709], ["Si", 0.1667, 0.1667, 0.1709], ["Si", 0.3333, 0.5, 0.1709], ["Si", 0.5, 0.8333, 0.1709], ["Si", 0.5, 0.3333, 0.1709], ["Si", 0.6667, 0.6667, 0.1709], ["Si", 0.8333, 0.0, 0.1709], ["Si", 0.6667, 0.1667, 0.1709], ["Si", 0.8333, 0.5, 0.1709], ["Si", 0.0, 0.8333, 0.1709], ["Si", 0.0, 0.3333, 0.1709], ["C", 1.0, 0.5, 0.185], ["C", 0.1667, 0.8333, 0.185], ["C", 0.0, 0.0, 0.185], ["C", 0.1667, 0.3333, 0.185], ["C", 0.3333, 0.6667, 0.185], ["C", 0.3333, 0.1667, 0.185], ["C", 0.5, 0.5, 0.185], ["C", 0.6667, 0.8333, 0.185], ["C", 0.5, 1.0, 0.185], ["C", 0.6667, 0.3333, 0.185], ["C", 0.8333, 0.6667, 0.185], ["C", 0.8333, 0.1667, 0.185], ["Si", 1.0, 0.5, 0.2278], ["Si", 0.1667, 0.8333, 0.2278], ["Si", 0.0, 0.0, 0.2278], ["Si", 0.1667, 0.3333, 0.2278], ["Si", 0.3333, 0.6667, 0.2278], ["Si", 0.3333, 0.1667, 0.2278], ["Si", 0.5, 0.5, 0.2278], ["Si", 0.6667, 0.8333, 0.2278], ["Si", 0.5, 1.0, 0.2278], ["Si", 0.6667, 0.3333, 0.2278], ["Si", 0.8333, 0.6667, 0.2278], ["Si", 0.8333, 0.1667, 0.2278], ["C", 0.1667, 0.6667, 0.2421], ["C", 0.3333, 0.0, 0.2421], ["C", 0.1667, 0.1667, 0.2421], ["C", 0.3333, 0.5, 0.2421], ["C", 0.5, 0.8333, 0.2421], ["C", 0.5, 0.3333, 0.2421], ["C", 0.6667, 0.6667, 0.2421], ["C", 0.8333, 0.0, 0.2421], ["C", 0.6667, 0.1667, 0.2421], ["C", 0.8333, 0.5, 0.2421], ["C", 0.0, 0.8333, 0.2421], ["C", 0.0, 0.3333, 0.2421], ["H", 0.1667, 0.6667, 0.2663], ["H", 0.3333, 0.0, 0.2663], ["H", 0.1667, 0.1667, 0.2663], ["H", 0.3333, 0.5, 0.2663], ["H", 0.5, 0.8333, 0.2663], ["H", 0.5, 0.3333, 0.2663], ["H", 0.6667, 0.6667, 0.2663], ["H", 0.8333, 0.0, 0.2663], ["H", 0.6667, 0.1667, 0.2663], ["H", 0.8333, 0.5, 0.2663], ["H", 0.0, 0.8333, 0.2663], ["H", 0.0, 0.3333, 0.2663], ["O", 0.8329, 0.659, 0.9624], ["Tm", 0.2667, 0.3717, 0.738], ["O", 0.5109, 0.6424, 0.9], ["O", 0.3293, 0.6602, 0.9629], ["Tm", 0.4534, 0.1239, 0.7615], ["O", 0.9216, 0.0371, 0.7845], ["Tm", 0.523, 0.3344, 0.6863], ["Tm", 0.1457, 0.1598, 0.9335], ["O", 0.4601, 0.1536, 0.8919], ["O", 0.4891, 0.4542, 0.7214], ["O", 0.7929, 0.1082, 0.7159], ["Tm", 0.9413, 0.6257, 0.6879], ["O", 0.9195, 0.3721, 0.7854], ["O", 0.3578, 0.6113, 0.8302], ["O", 0.8338, 0.1678, 0.9635], ["O", 0.8302, 0.6754, 0.6572], ["Tm", 0.45, 0.792, 0.8813], ["Mg", 0.9812, 0.8205, 0.9346], ["Tm", 0.2139, 0.0377, 0.6885], ["Tm", 0.6732, 0.5685, 0.7508], ["O", 0.674, 0.3262, 0.6573], ["O", 0.6255, 0.9701, 0.8998], ["O", 0.4959, 0.5048, 0.963], ["O", 0.4961, 0.862, 0.7069], ["Tm", 0.8093, 0.147, 0.8056], ["O", 0.6415, 0.919, 0.7976], ["Tm", 0.4432, 0.4643, 0.8125], ["Tm", 0.4544, 0.342, 0.8807], ["O", 0.4246, 0.906, 0.7633], ["O", 0.6901, 0.7631, 0.7296], ["Mg", 0.6668, 0.6527, 0.9416], ["O", 0.2702, 0.3297, 0.9012], ["O", 0.054, 0.3557, 0.7194], ["Tm", 0.8505, 0.3199, 0.7396], ["Mg", 0.3303, 0.8299, 0.6786], ["O", 0.0599, 0.9389, 0.8335], ["O", 0.1542, 0.3395, 0.658], ["O", 0.1879, 0.5476, 0.9015], ["O", 0.9662, 0.1325, 0.9058], ["O", 0.1654, 0.8479, 0.9613], ["Tm", 0.9906, 0.1643, 0.69], ["O", 0.3192, 0.1574, 0.9613], ["O", 0.2331, 0.0273, 0.7807], ["O", 0.1455, 0.9972, 0.9001], ["Tm", 0.8026, 0.4425, 0.9307], ["O", 0.6512, 0.3176, 0.9631], ["O", 0.291, 0.8334, 0.9014], ["Tm", 0.2801, 0.0058, 0.859], ["Tm", 0.5348, 0.6751, 0.6942], ["O", 0.5049, 0.5045, 0.6586], ["Tm", 0.6398, 0.9388, 0.7478], ["O", 0.6477, 0.4875, 0.9083], ["O", 0.4205, 0.1325, 0.7135], ["O", 0.6619, 0.8145, 0.9633], ["Tm", 0.0316, 0.3293, 0.881], ["Tm", 0.7765, 0.8208, 0.8022], ["Tm", 0.9568, 0.9872, 0.8715], ["O", 0.8612, 0.6639, 0.7897], ["Tm", 0.133, 0.4852, 0.8063], ["O", 0.568, 0.363, 0.7813], ["Tm", 0.6451, 0.1479, 0.8749], ["O", 0.6594, 0.8507, 0.6577], ["O", 0.9986, 0.5114, 0.6571], ["O", 0.7928, 0.4776, 0.7207], ["O", 0.1902, 0.6721, 0.7809], ["O", 0.8264, 0.8238, 0.9097], ["Tm", 0.3689, 0.0218, 0.9333], ["Tm", 0.1017, 0.6562, 0.873], ["O", 0.2001, 0.7955, 0.8355], ["O", 0.3261, 0.2244, 0.8403], ["O", 0.9852, 0.9854, 0.9617], ["O", 0.3441, 0.1866, 0.6563], ["Tm", 0.0956, 0.8078, 0.796], ["O", 0.2353, 0.36, 0.7864], ["O", 0.3393, 0.6725, 0.6567], ["O", 0.7026, 0.2351, 0.8316], ["O", 0.1742, 0.3382, 0.9622], ["O", 0.6128, 0.4866, 0.8438], ["O", 0.9919, 0.1835, 0.8413], ["O", 0.4685, 0.9946, 0.6539], ["Tm", 0.1671, 0.5138, 0.6855], ["O", 0.8344, 0.3153, 0.8967], ["O", 0.7592, 0.8388, 0.8484], ["O", 0.1685, 0.8477, 0.6575], ["Tm", 0.3412, 0.5058, 0.9323], ["O", 0.579, 0.6347, 0.7856], ["Tm", 0.1574, 0.6637, 0.9396], ["Tm", 0.6509, 0.0338, 0.6784], ["Tm", 0.6934, 0.6616, 0.8777], ["O", 0.4993, 0.9906, 0.9626], ["O", 0.3286, 0.5807, 0.7202], ["Tm", 0.7752, 0.9969, 0.9343], ["O", 0.9864, 0.4934, 0.963], ["O", 0.1598, 0.7088, 0.707], ["O", 0.1651, 0.17, 0.7146], ["O", 0.0224, 0.0171, 0.6592], ["O", 0.8472, 0.1708, 0.655], ["O", 0.0188, 0.4749, 0.8458], ["O", 0.6749, 0.155, 0.764], ["Mg", 0.2916, 0.7303, 0.7407], ["Tm", 0.4142, 0.8197, 0.8091], ["O", 0.4705, 0.9559, 0.8485], ["Tm", 0.7458, 0.4286, 0.8115], ["Tm", 0.1313, 0.1335, 0.8064], ["O", 0.9819, 0.6553, 0.9107]]}, "structure_after_r2scan": {"lattice_angstrom": [[9.228, 5.328, 0.0], [-9.228, 5.328, 0.0], [0.0, 0.0, 44.203]], "sites_fractional": [["Si", 0.0001, 0.5021, 0.6199], ["Si", 0.166, 0.8357, 0.6199], ["Si", 0.0051, 0.0013, 0.6217], ["Si", 0.1654, 0.334, 0.6204], ["Si", 0.3381, 0.6689, 0.6189], ["Si", 0.337, 0.1728, 0.6185], ["Si", 0.5025, 0.5044, 0.6208], ["Si", 0.6692, 0.8388, 0.6208], ["Si", 0.4946, 0.9978, 0.617], ["Si", 0.6702, 0.3301, 0.6204], ["Si", 0.8299, 0.6675, 0.6208], ["Si", 0.8355, 0.1669, 0.6193], ["C", 0.1688, 0.669, 0.6063], ["C", 0.3301, 0.0024, 0.6047], ["C", 0.1679, 0.1691, 0.6061], ["C", 0.3337, 0.4995, 0.6063], ["C", 0.5014, 0.8344, 0.6047], ["C", 0.5055, 0.3378, 0.6063], ["C", 0.6665, 0.6699, 0.6061], ["C", 0.8385, 0.0018, 0.6064], ["C", 0.6668, 0.1644, 0.6053], ["C", 0.8333, 0.5006, 0.6065], ["C", 0.999, 0.8333, 0.6065], ["C", 0.0005, 0.3359, 0.6058], ["Si", 0.1669, 0.6671, 0.5632], ["Si", 0.332, 0.0001, 0.5624], ["Si", 0.1663, 0.1669, 0.5632], ["Si", 0.3334, 0.4996, 0.5632], ["Si", 0.5005, 0.8331, 0.5626], ["Si", 0.5015, 0.3346, 0.5632], ["Si", 0.6665, 0.6672, 0.5634], ["Si", 0.8345, 0.9999, 0.5634], ["Si", 0.6669, 0.1664, 0.5627], ["Si", 0.833, 0.4999, 0.5634], ["Si", 0.9995, 0.8335, 0.5634], ["Si", 0.0001, 0.3338, 0.5631], ["C", 0.1667, 0.5, 0.5489], ["C", 0.3333, 0.8333, 0.5489], ["C", 0.1667, 1.0, 0.5489], ["C", 0.3333, 0.3333, 0.5489], ["C", 0.5, 0.6667, 0.5489], ["C", 0.5, 0.1667, 0.5489], ["C", 0.6667, 0.5, 0.5489], ["C", 0.8333, 0.8333, 0.5489], ["C", 0.6667, 1.0, 0.5489], ["C", 0.8333, 0.3333, 0.5489], ["C", 0.0, 0.6667, 0.5489], ["C", 0.0, 0.1667, 0.5489], ["Si", 0.1667, 0.5, 0.506], ["Si", 0.3333, 0.8333, 0.506], ["Si", 0.1667, 1.0, 0.506], ["Si", 0.3333, 0.3333, 0.506], ["Si", 0.5, 0.6667, 0.506], ["Si", 0.5, 0.1667, 0.506], ["Si", 0.6667, 0.5, 0.506], ["Si", 0.8333, 0.8333, 0.506], ["Si", 0.6667, 1.0, 0.506], ["Si", 0.8333, 0.3333, 0.506], ["Si", 0.0, 0.6667, 0.506], ["Si", 0.0, 0.1667, 0.506], ["C", 0.1667, 0.6667, 0.4918], ["C", 0.3333, 0.0, 0.4918], ["C", 0.1667, 0.1667, 0.4918], ["C", 0.3333, 0.5, 0.4918], ["C", 0.5, 0.8333, 0.4918], ["C", 0.5, 0.3333, 0.4918], ["C", 0.6667, 0.6667, 0.4918], ["C", 0.8333, 0.0, 0.4918], ["C", 0.6667, 0.1667, 0.4918], ["C", 0.8333, 0.5, 0.4918], ["C", 0.0, 0.8333, 0.4918], ["C", 0.0, 0.3333, 0.4918], ["Si", 0.1667, 0.6667, 0.4491], ["Si", 0.3333, 0.0, 0.4491], ["Si", 0.1667, 0.1667, 0.4491], ["Si", 0.3333, 0.5, 0.4491], ["Si", 0.5, 0.8333, 0.4491], ["Si", 0.5, 0.3333, 0.4491], ["Si", 0.6667, 0.6667, 0.4491], ["Si", 0.8333, 0.0, 0.4491], ["Si", 0.6667, 0.1667, 0.4491], ["Si", 0.8333, 0.5, 0.4491], ["Si", 0.0, 0.8333, 0.4491], ["Si", 0.0, 0.3333, 0.4491], ["C", 1.0, 0.5, 0.435], ["C", 0.1667, 0.8333, 0.435], ["C", 0.0, 0.0, 0.435], ["C", 0.1667, 0.3333, 0.435], ["C", 0.3333, 0.6667, 0.435], ["C", 0.3333, 0.1667, 0.435], ["C", 0.5, 0.5, 0.435], ["C", 0.6667, 0.8333, 0.435], ["C", 0.5, 1.0, 0.435], ["C", 0.6667, 0.3333, 0.435], ["C", 0.8333, 0.6667, 0.435], ["C", 0.8333, 0.1667, 0.435], ["Si", 1.0, 0.5, 0.3921], ["Si", 0.1667, 0.8333, 0.3921], ["Si", 0.0, 0.0, 0.3921], ["Si", 0.1667, 0.3333, 0.3921], ["Si", 0.3333, 0.6667, 0.3921], ["Si", 0.3333, 0.1667, 0.3921], ["Si", 0.5, 0.5, 0.3921], ["Si", 0.6667, 0.8333, 0.3921], ["Si", 0.5, 1.0, 0.3921], ["Si", 0.6667, 0.3333, 0.3921], ["Si", 0.8333, 0.6667, 0.3921], ["Si", 0.8333, 0.1667, 0.3921], ["C", 0.1667, 0.6667, 0.3778], ["C", 0.3333, 0.0, 0.3778], ["C", 0.1667, 0.1667, 0.3778], ["C", 0.3333, 0.5, 0.3778], ["C", 0.5, 0.8333, 0.3778], ["C", 0.5, 0.3333, 0.3778], ["C", 0.6667, 0.6667, 0.3778], ["C", 0.8333, 0.0, 0.3778], ["C", 0.6667, 0.1667, 0.3778], ["C", 0.8333, 0.5, 0.3778], ["C", 0.0, 0.8333, 0.3778], ["C", 0.0, 0.3333, 0.3778], ["H", 0.1667, 0.6667, 0.3536], ["H", 0.3333, 0.0, 0.3536], ["H", 0.1667, 0.1667, 0.3536], ["H", 0.3333, 0.5, 0.3536], ["H", 0.5, 0.8333, 0.3536], ["H", 0.5, 0.3333, 0.3536], ["H", 0.6667, 0.6667, 0.3536], ["H", 0.8333, 0.0, 0.3536], ["H", 0.6667, 0.1667, 0.3536], ["H", 0.8333, 0.5, 0.3536], ["H", 0.0, 0.8333, 0.3536], ["H", 0.0, 0.3333, 0.3536], ["Si", 0.9956, 0.4958, 0.0004], ["Si", 0.1671, 0.838, 0.0002], ["Si", 0.9944, 0.9962, 0.9998], ["Si", 0.1663, 0.3342, 0.9998], ["Si", 0.3345, 0.6659, 0.0007], ["Si", 0.3319, 0.166, 0.9995], ["Si", 0.4989, 0.4978, 0.0005], ["Si", 0.6649, 0.8278, 0.0004], ["Si", 0.5021, 0.9975, 0.9998], ["Si", 0.6614, 0.3265, 0.9996], ["Si", 0.8324, 0.6615, 0.0003], ["Si", 0.8318, 0.1662, 0.9997], ["C", 0.1655, 0.6674, 0.0131], ["C", 0.3344, 0.0006, 0.0138], ["C", 0.1638, 0.1646, 0.0132], ["C", 0.3325, 0.499, 0.0145], ["C", 0.4999, 0.8308, 0.0144], ["C", 0.4969, 0.3308, 0.014], ["C", 0.6668, 0.6631, 0.0146], ["C", 0.8307, 0.9975, 0.0141], ["C", 0.6654, 0.164, 0.0146], ["C", 0.8301, 0.4954, 0.0143], ["C", 0.9985, 0.8317, 0.0138], ["C", 0.0, 0.3326, 0.0141], ["Si", 0.1664, 0.667, 0.0566], ["Si", 0.3337, 0.0004, 0.0567], ["Si", 0.166, 0.1663, 0.0565], ["Si", 0.3332, 0.4997, 0.057], ["Si", 0.5003, 0.833, 0.057], ["Si", 0.4993, 0.3326, 0.0567], ["Si", 0.6667, 0.6659, 0.057], ["Si", 0.8327, 0.9996, 0.0567], ["Si", 0.6664, 0.1661, 0.0568], ["Si", 0.8323, 0.4988, 0.0569], ["Si", 0.9996, 0.8331, 0.0568], ["Si", 0.9999, 0.3331, 0.0568], ["C", 0.1667, 0.5, 0.0711], ["C", 0.3333, 0.8333, 0.0711], ["C", 0.1667, 1.0, 0.0711], ["C", 0.3333, 0.3333, 0.0711], ["C", 0.5, 0.6667, 0.0711], ["C", 0.5, 0.1667, 0.0711], ["C", 0.6667, 0.5, 0.0711], ["C", 0.8333, 0.8333, 0.0711], ["C", 0.6667, 1.0, 0.0711], ["C", 0.8333, 0.3333, 0.0711], ["C", 0.0, 0.6667, 0.0711], ["C", 0.0, 0.1667, 0.0711], ["Si", 0.1667, 0.5, 0.1139], ["Si", 0.3333, 0.8333, 0.1139], ["Si", 0.1667, 1.0, 0.1139], ["Si", 0.3333, 0.3333, 0.1139], ["Si", 0.5, 0.6667, 0.1139], ["Si", 0.5, 0.1667, 0.1139], ["Si", 0.6667, 0.5, 0.1139], ["Si", 0.8333, 0.8333, 0.1139], ["Si", 0.6667, 1.0, 0.1139], ["Si", 0.8333, 0.3333, 0.1139], ["Si", 0.0, 0.6667, 0.1139], ["Si", 0.0, 0.1667, 0.1139], ["C", 0.1667, 0.6667, 0.1282], ["C", 0.3333, 0.0, 0.1282], ["C", 0.1667, 0.1667, 0.1282], ["C", 0.3333, 0.5, 0.1282], ["C", 0.5, 0.8333, 0.1282], ["C", 0.5, 0.3333, 0.1282], ["C", 0.6667, 0.6667, 0.1282], ["C", 0.8333, 0.0, 0.1282], ["C", 0.6667, 0.1667, 0.1282], ["C", 0.8333, 0.5, 0.1282], ["C", 0.0, 0.8333, 0.1282], ["C", 0.0, 0.3333, 0.1282], ["Si", 0.1667, 0.6667, 0.1709], ["Si", 0.3333, 0.0, 0.1709], ["Si", 0.1667, 0.1667, 0.1709], ["Si", 0.3333, 0.5, 0.1709], ["Si", 0.5, 0.8333, 0.1709], ["Si", 0.5, 0.3333, 0.1709], ["Si", 0.6667, 0.6667, 0.1709], ["Si", 0.8333, 0.0, 0.1709], ["Si", 0.6667, 0.1667, 0.1709], ["Si", 0.8333, 0.5, 0.1709], ["Si", 0.0, 0.8333, 0.1709], ["Si", 0.0, 0.3333, 0.1709], ["C", 1.0, 0.5, 0.185], ["C", 0.1667, 0.8333, 0.185], ["C", 0.0, 0.0, 0.185], ["C", 0.1667, 0.3333, 0.185], ["C", 0.3333, 0.6667, 0.185], ["C", 0.3333, 0.1667, 0.185], ["C", 0.5, 0.5, 0.185], ["C", 0.6667, 0.8333, 0.185], ["C", 0.5, 1.0, 0.185], ["C", 0.6667, 0.3333, 0.185], ["C", 0.8333, 0.6667, 0.185], ["C", 0.8333, 0.1667, 0.185], ["Si", 1.0, 0.5, 0.2278], ["Si", 0.1667, 0.8333, 0.2278], ["Si", 0.0, 0.0, 0.2278], ["Si", 0.1667, 0.3333, 0.2278], ["Si", 0.3333, 0.6667, 0.2278], ["Si", 0.3333, 0.1667, 0.2278], ["Si", 0.5, 0.5, 0.2278], ["Si", 0.6667, 0.8333, 0.2278], ["Si", 0.5, 1.0, 0.2278], ["Si", 0.6667, 0.3333, 0.2278], ["Si", 0.8333, 0.6667, 0.2278], ["Si", 0.8333, 0.1667, 0.2278], ["C", 0.1667, 0.6667, 0.2421], ["C", 0.3333, 0.0, 0.2421], ["C", 0.1667, 0.1667, 0.2421], ["C", 0.3333, 0.5, 0.2421], ["C", 0.5, 0.8333, 0.2421], ["C", 0.5, 0.3333, 0.2421], ["C", 0.6667, 0.6667, 0.2421], ["C", 0.8333, 0.0, 0.2421], ["C", 0.6667, 0.1667, 0.2421], ["C", 0.8333, 0.5, 0.2421], ["C", 0.0, 0.8333, 0.2421], ["C", 0.0, 0.3333, 0.2421], ["H", 0.1667, 0.6667, 0.2663], ["H", 0.3333, 0.0, 0.2663], ["H", 0.1667, 0.1667, 0.2663], ["H", 0.3333, 0.5, 0.2663], ["H", 0.5, 0.8333, 0.2663], ["H", 0.5, 0.3333, 0.2663], ["H", 0.6667, 0.6667, 0.2663], ["H", 0.8333, 0.0, 0.2663], ["H", 0.6667, 0.1667, 0.2663], ["H", 0.8333, 0.5, 0.2663], ["H", 0.0, 0.8333, 0.2663], ["H", 0.0, 0.3333, 0.2663], ["O", 0.8358, 0.6583, 0.9629], ["Tm", 0.2773, 0.3709, 0.7376], ["O", 0.5212, 0.6436, 0.9005], ["O", 0.3303, 0.6612, 0.9632], ["Tm", 0.4802, 0.1341, 0.7605], ["O", 0.9493, 0.0408, 0.7848], ["Tm", 0.5259, 0.3455, 0.6843], ["Tm", 0.1508, 0.1624, 0.9344], ["O", 0.4782, 0.1613, 0.8923], ["O", 0.5007, 0.444, 0.7238], ["O", 0.8035, 0.1191, 0.7158], ["Tm", 0.9602, 0.6395, 0.6871], ["O", 0.9468, 0.3764, 0.7861], ["O", 0.3824, 0.6148, 0.8315], ["O", 0.835, 0.1667, 0.9634], ["O", 0.8252, 0.6634, 0.6576], ["Tm", 0.449, 0.7848, 0.8808], ["Mg", 0.9847, 0.8211, 0.9363], ["Tm", 0.2246, 0.0348, 0.6873], ["Tm", 0.6915, 0.5703, 0.7503], ["O", 0.671, 0.3111, 0.6578], ["O", 0.6267, 0.9641, 0.9003], ["O", 0.4992, 0.5053, 0.9635], ["O", 0.512, 0.8757, 0.7067], ["Tm", 0.8338, 0.15, 0.8052], ["O", 0.6668, 0.9229, 0.7965], ["Tm", 0.472, 0.4618, 0.812], ["Tm", 0.4653, 0.3474, 0.8819], ["O", 0.4469, 0.9149, 0.7637], ["O", 0.7076, 0.7671, 0.7289], ["Mg", 0.6703, 0.6512, 0.942], ["O", 0.2754, 0.3339, 0.9016], ["O", 0.0699, 0.3534, 0.7194], ["Tm", 0.8762, 0.3327, 0.7406], ["Mg", 0.3429, 0.8285, 0.6783], ["O", 0.0873, 0.9426, 0.8342], ["O", 0.1527, 0.3339, 0.6578], ["O", 0.2018, 0.5607, 0.9003], ["O", 0.973, 0.136, 0.9053], ["O", 0.1691, 0.8511, 0.9617], ["Tm", 0.9908, 0.1569, 0.6888], ["O", 0.3226, 0.1585, 0.9618], ["O", 0.2617, 0.0358, 0.7806], ["O", 0.1636, 0.0091, 0.9006], ["Tm", 0.8083, 0.4423, 0.9314], ["O", 0.6529, 0.3179, 0.9633], ["O", 0.2962, 0.8422, 0.8999], ["Tm", 0.3007, 0.007, 0.8596], ["Tm", 0.555, 0.6949, 0.6919], ["O", 0.5047, 0.5077, 0.6583], ["Tm", 0.6606, 0.9444, 0.7464], ["O", 0.6567, 0.4926, 0.9095], ["O", 0.4607, 0.1377, 0.7101], ["O", 0.6658, 0.8145, 0.9635], ["Tm", 0.0464, 0.336, 0.8811], ["Tm", 0.8034, 0.8243, 0.8019], ["Tm", 0.9795, 0.9946, 0.8718], ["O", 0.8904, 0.6686, 0.79], ["Tm", 0.1599, 0.49, 0.8078], ["O", 0.5949, 0.3689, 0.7827], ["Tm", 0.6597, 0.1473, 0.8754], ["O", 0.6669, 0.8489, 0.6572], ["O", 0.0051, 0.5115, 0.6578], ["O", 0.8188, 0.4887, 0.7214], ["O", 0.2194, 0.6737, 0.7808], ["O", 0.8396, 0.832, 0.91], ["Tm", 0.3771, 0.0284, 0.9334], ["Tm", 0.1023, 0.6613, 0.8724], ["O", 0.2239, 0.7947, 0.8351], ["O", 0.3489, 0.2317, 0.8405], ["O", 0.987, 0.9878, 0.9621], ["O", 0.3482, 0.1873, 0.6559], ["Tm", 0.1254, 0.812, 0.7949], ["O", 0.26, 0.3638, 0.7866], ["O", 0.3462, 0.6711, 0.6564], ["O", 0.73, 0.2363, 0.8322], ["O", 0.1787, 0.3414, 0.9624], ["O", 0.6385, 0.4886, 0.8449], ["O", 0.0203, 0.1943, 0.8411], ["O", 0.472, 0.9883, 0.6534], ["Tm", 0.1782, 0.5133, 0.6853], ["O", 0.8483, 0.3205, 0.8973], ["O", 0.7863, 0.8447, 0.848], ["O", 0.1685, 0.8404, 0.6578], ["Tm", 0.3482, 0.5107, 0.933], ["O", 0.6054, 0.6391, 0.7861], ["Tm", 0.1628, 0.6702, 0.9394], ["Tm", 0.6431, 0.0981, 0.683], ["Tm", 0.7087, 0.6683, 0.8784], ["O", 0.4989, 0.9884, 0.9631], ["O", 0.3465, 0.5838, 0.7193], ["Tm", 0.7814, 0.9959, 0.9341], ["O", 0.9925, 0.499, 0.9631], ["O", 0.1763, 0.7149, 0.7077], ["O", 0.1784, 0.1676, 0.7135], ["O", 0.0296, 0.0123, 0.6592], ["O", 0.8373, 0.1669, 0.6563], ["O", 0.027, 0.4801, 0.845], ["O", 0.6984, 0.1634, 0.7647], ["Mg", 0.3168, 0.7381, 0.7399], ["Tm", 0.4409, 0.8227, 0.8087], ["O", 0.4892, 0.9592, 0.8481], ["Tm", 0.7779, 0.4337, 0.8132], ["Tm", 0.1575, 0.1388, 0.8068], ["O", 0.9841, 0.6582, 0.9106]]}, "definitions": "The barrier for holes is the channel's valence edge less the insulator's, and that for electrons is the insulator's conduction edge less the channel's. By our own rule, the glass's valence edge passes over one filled level for every 20 anions, which in oxides usually puts it 0.2 to 0.7 eV under the highest, and with nitrogen can put it further. Its conduction edge passes over up to as many empty levels that are spread over fewer than ten atoms.", "run_times": ["r²SCAN and HSE06 on the channel's crystal in our DFT code (8 atoms): 8 s on 16 vCPUs (Intel Xeon).", "melt, quench and vibrations of the glass with PET-MAD, 6 runs (98 atoms): 1,657 to 2,097 s each on 4 vCPUs (AMD EPYC).", "r²SCAN relaxation of the glass in our DFT code, 6 runs (98 atoms): 132 to 425 s each on 16 vCPUs (AMD EPYC, Intel Xeon).", "levels of the glass in our DFT code, once with HSE06 and twice with dielectric-dependent PBE0, 6 runs (98 atoms): 225 to 449 s each on 16 vCPUs (AMD EPYC, Intel Xeon).", "melt and quench of the insulator on the channel with PET-MAD, 10 runs (273 atoms): 746 to 1,688 s each on 16 vCPUs (AMD EPYC, Intel Xeon).", "r²SCAN relaxation of the stack in our DFT code, 10 runs (369 atoms): 211 to 372 s each on 16 vCPUs (AMD EPYC, Intel Xeon)."]}